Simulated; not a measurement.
{"material": "amorphous SiO₂/largely crystalline HfO₂ with an oxide layer of 75% Zr and 25% Ti", "family": "dipole layers between amorphous silica and largely crystalline hafnia", "design": {"dopant": "Zr", "codopant": "Ti", "share": 25}, "added_cations_1e14_per_cm2": {"Ti": 1.81, "Zr": 5.44}, "method": "Learned potentials made this structure. NEP89 quenched the two films, and PET-MAD relaxed them, and then, with every mass set to 25 u, melted the middle of the stack at 5000 K, held it at 3200 K for 4.5 ps, cooled it to 1400 K in 9 ps and then to 100 K, and relaxed it. r²SCAN at 500 eV (PAW, Γ point, dipole correction) then relaxed it for up to 12 steps, towards 0.12 eV/Å. Atoms tagged 0 stayed where the potentials put them, and those tagged 2 moved as one body. The undoped stacks' and crystalline oxides' values were calculated beforehand in the DFT code, with the same PAW files. A threshold shift is the vacuum step of a blank, which is the same stack with a layer of HfO₂, less this stack's.", "check_against_measurements": "This method missed its check: for six elements, differences between mean shifts were 0.32 V off, where 0.25 was allowed and predicting no change gives 0.44. That supports a large change's direction, and not its size. The other quantities are unchecked. Measured with Ti alone, in other stacks: about +0.25 V for 1 nm of its oxide (Maeng et al., Applied Physics Letters 96, 082905, 2010). No measured shift was compared for Zr.", "limits": "There is no silicon channel, gate metal or fixed charge, and the layer was put at the interface by hand. The potentials have no explicit long-range electrostatics. PET-MAD's energies favour large dipoles more than r²SCAN's do, so it probably exaggerates differences between layers. The slab's free faces can set its gap. The melt's height is fixed by an assumed volume for each oxide, which the added thickness mostly repeats.", "note": "This is one small glass. Its step scatters from glass to glass by 0.6 to 1.2 V, depending on the layer, so only the mean of many is a prediction. A state's shares are as the DFT code divides it among the atoms, and another division would give other shares.", "zero_of_the_shifts": "The blank only adds HfO₂ to HfO₂, which should shift nothing, yet its vacuum step lies 0.26 ± 0.05 V from that of the stack with no layer, for an unknown cause. So the zero of these shifts is unsure by about that much, and those from the blank were mostly more negative than the measured ones. This layer's mean shift is negative from the blank and positive from the stack with no layer, so the calculation doesn't show which way it moves a threshold.", "threshold_shift_of_all_cells_V": {"mean": -0.047, "standard_error": 0.061, "cells": 127, "mean_from_the_stack_with_no_layer": 0.218}, "r2SCAN": {"vacuum_step_hafnia_less_silica_eV": -1.499, "slab_gap_eV": 3.149, "highest_filled_state_shares": {"O": 0.95, "Si": 0.0, "Hf": 0.05, "Ti": 0.0, "Zr": 0.0}, "lowest_empty_state_shares": {"O": 0.22, "Si": 0.0, "Hf": 0.03, "Ti": 0.7, "Zr": 0.04}, "threshold_shift_V": -0.203, "largest_force_left_eV_per_angstrom": 0.144, "dopants": {"Ti": {"effective_coordination_number": 4.81, "oxygen_bond_angstrom": 1.913, "share_of_its_oxygens_on_Si": 0.3, "share_of_its_oxygens_on_Hf": 0.6}, "Zr": {"effective_coordination_number": 5.0, "oxygen_bond_angstrom": 2.058, "share_of_its_oxygens_on_Si": 0.42, "share_of_its_oxygens_on_Hf": 0.42}}, "Si_O_Si_bridges": 40, "oxygens_on_one_Si": 16, "O_O_bonds": 0}, "structure_from_the_learned_potentials": {"cell_angstrom": [10.5, 10.5, 29.0], "elements": "O O O O O Si Si Si Si O Si Si O O O O O O O O Si Si O O Si Si O O O O Si O O Si Si O O Si O O Si Si Si Si O Si O O O O O O Si Si O O O Si O O O O O Si O O O O O Si O O Hf O Hf Hf Hf Hf O O O O O O O O O O O Hf O O O O O O O O O O O O O O Hf Hf Hf O O O O O Hf Hf Hf O O O O O Hf Hf Hf Hf Hf Hf O Hf O Hf Hf O O O O O Hf Hf O O Hf O O O O Ti O Zr O Zr O Zr O Zr O O O O Zr O O O O O O O Zr Ti", "tags": "011010011110010011100101011000111100001111111011100001110000000000111001221111211121211221222121121212211212212121211212122122221122111121222112111111111111111111111111", "positions_angstrom": [[1.5, 6.109, 8.546], [6.059, 2.165, 12.756], [0.573, 9.928, 11.064], [9.453, 1.032, 5.219], [10.423, 8.197, 12.986], [4.208, 8.184, 6.224], [9.647, 2.476, 6.014], [10.172, 4.582, 14.308], [0.578, 8.378, 11.487], [3.55, 9.31, 10.222], [8.15, 4.472, 9.452], [3.072, 6.487, 8.412], [7.533, 4.379, 7.915], [0.494, 3.735, 15.476], [8.498, 3.562, 5.6], [2.8, 2.696, 7.538], [2.163, 1.433, 9.789], [3.668, 3.033, 11.176], [4.718, 7.797, 12.058], [9.347, 2.106, 7.577], [7.524, 4.675, 6.329], [2.747, 0.617, 13.847], [7.769, 8.031, 7.658], [9.658, 3.864, 12.951], [6.704, 9.218, 7.687], [10.493, 6.62, 8.868], [0.742, 5.73, 13.907], [3.265, 4.152, 5.454], [8.193, 6.123, 5.944], [9.105, 8.671, 5.418], [2.283, 2.208, 11.206], [7.25, 7.313, 13.476], [9.16, 0.624, 9.684], [5.647, 0.593, 12.713], [9.963, 10.041, 5.73], [0.976, 9.902, 5.211], [5.645, 8.907, 6.502], [2.952, 1.328, 8.403], [5.468, 0.366, 11.099], [2.155, 1.132, 12.423], [9.941, 3.015, 11.609], [3.545, 7.901, 11.008], [9.612, 0.144, 11.125], [8.959, 0.606, 16.381], [9.296, 5.622, 9.279], [2.338, 2.895, 5.981], [6.72, 10.131, 13.368], [3.577, 6.682, 9.946], [6.81, 4.543, 10.362], [3.351, 7.867, 7.577], [0.69, 3.065, 5.849], [9.98, 10.101, 7.352], [4.397, 5.188, 6.092], [4.87, 10.158, 9.793], [5.921, 9.148, 9.108], [5.108, 5.015, 12.891], [5.934, 4.643, 5.889], [2.359, 10.478, 5.826], [3.961, 5.355, 7.66], [3.424, 9.337, 5.404], [2.252, 0.192, 7.458], [2.692, 1.472, 5.231], [4.458, 0.77, 8.666], [8.807, 7.499, 6.551], [10.143, 7.243, 7.414], [4.354, 6.725, 5.477], [0.103, 7.551, 10.198], [9.029, 3.362, 10.309], [2.014, 9.803, 14.613], [9.003, 0.622, 8.134], [7.481, 0.161, 7.704], [2.118, 7.868, 11.896], [3.998, 5.04, 23.36], [5.148, 3.289, 23.785], [9.277, 8.745, 19.934], [4.719, 0.485, 17.531], [5.472, 3.49, 18.465], [1.427, 9.551, 16.662], [10.398, 3.299, 23.789], [1.754, 10.398, 20.178], [1.683, 5.132, 18.03], [1.41, 3.436, 20.208], [2.706, 3.297, 23.736], [8.757, 5.027, 15.007], [5.469, 5.041, 21.971], [9.455, 0.156, 19.984], [3.84, 3.101, 19.638], [5.468, 8.542, 21.969], [10.395, 10.298, 23.784], [5.82, 8.248, 19.536], [7.953, 10.296, 23.735], [7.995, 8.546, 21.777], [5.47, 1.544, 21.966], [7.787, 8.438, 18.684], [2.704, 10.294, 23.732], [0.708, 7.684, 15.979], [2.712, 7.906, 17.567], [2.748, 1.549, 21.777], [0.039, 0.388, 16.585], [2.746, 8.548, 21.772], [9.436, 5.256, 17.562], [5.146, 10.293, 23.782], [5.143, 6.791, 23.784], [1.365, 2.532, 17.764], [2.541, 3.275, 16.179], [1.334, 10.299, 22.259], [2.256, 1.801, 19.542], [7.997, 5.045, 21.779], [10.394, 6.795, 23.785], [4.085, 7.156, 19.878], [7.952, 6.799, 23.735], [7.0, 4.798, 17.835], [6.587, 3.293, 22.259], [7.869, 1.312, 19.627], [1.337, 3.299, 22.261], [5.698, 7.808, 17.568], [6.771, 6.543, 20.183], [7.998, 1.548, 21.778], [6.729, 10.167, 20.229], [7.956, 3.296, 23.736], [2.9, 5.145, 19.67], [3.996, 8.542, 23.357], [9.247, 8.546, 23.363], [8.146, 5.067, 19.561], [6.583, 6.792, 22.26], [9.25, 5.045, 23.363], [2.702, 6.798, 23.728], [4.002, 1.542, 23.36], [1.584, 6.794, 20.039], [10.036, 3.306, 17.343], [6.585, 10.294, 22.259], [0.218, 8.548, 21.972], [2.683, 0.263, 17.63], [6.752, 3.416, 20.122], [8.14, 7.488, 16.225], [6.144, 1.562, 18.442], [9.25, 1.548, 23.364], [2.653, 8.618, 19.549], [0.22, 1.551, 21.973], [2.747, 5.043, 21.775], [1.332, 6.797, 22.256], [9.53, 6.618, 19.667], [5.806, 9.97, 16.308], [0.218, 5.047, 21.971], [1.013, 3.212, 11.268], [7.258, 8.976, 16.936], [8.466, 9.932, 15.361], [1.583, 7.461, 14.193], [8.612, 9.523, 11.642], [5.358, 6.764, 13.64], [4.273, 2.488, 17.028], [0.429, 6.65, 18.071], [5.913, 6.005, 15.598], [5.49, 3.659, 11.61], [2.65, 1.86, 14.854], [9.048, 3.053, 19.087], [8.112, 0.142, 17.686], [4.281, 0.237, 13.528], [4.14, 6.57, 16.683], [0.432, 8.699, 18.547], [4.38, 9.726, 19.166], [3.263, 5.002, 15.749], [4.344, 5.19, 18.221], [9.656, 1.468, 12.043], [8.775, 2.202, 16.26], [3.609, 7.368, 14.713], [8.262, 8.939, 13.504], [7.654, 5.768, 16.237]]}, "structure_after_r2SCAN": {"cell_angstrom": [10.5, 10.5, 29.0], "elements": "O O O O O Si Si Si Si O Si Si O O O O O O O O Si Si O O Si Si O O O O Si O O Si Si O O Si O O Si Si Si Si O Si O O O O O O Si Si O O O Si O O O O O Si O O O O O Si O O Hf O Hf Hf Hf Hf O O O O O O O O O O O Hf O O O O O O O O O O O O O O Hf Hf Hf O O O O O Hf Hf Hf O O O O O Hf Hf Hf Hf Hf Hf O Hf O Hf Hf O O O O O Hf Hf O O Hf O O O O Ti O Zr O Zr O Zr O Zr O O O O Zr O O O O O O O Zr Ti", "tags": "011010011110010011100101011000111100001111111011100001110000000000111001221111211121211221222121121212211212212121211212122122221122111121222112111111111111111111111111", "positions_angstrom": [[1.5, 6.109, 8.546], [6.272, 2.039, 12.795], [0.6, 10.032, 10.993], [9.453, 1.032, 5.219], [10.498, 8.377, 12.96], [4.208, 8.184, 6.224], [9.647, 2.476, 6.014], [10.387, 4.897, 14.186], [0.632, 8.497, 11.452], [3.573, 9.374, 10.207], [8.187, 4.525, 9.434], [3.072, 6.487, 8.412], [7.533, 4.379, 7.915], [0.742, 4.065, 15.336], [8.498, 3.562, 5.6], [2.8, 2.696, 7.538], [2.201, 1.523, 9.798], [3.84, 3.062, 11.192], [4.803, 7.812, 11.931], [9.347, 2.106, 7.577], [7.524, 4.675, 6.329], [2.86, 0.818, 13.752], [7.769, 8.031, 7.658], [9.842, 4.124, 12.87], [6.704, 9.218, 7.687], [10.508, 6.669, 8.877], [0.96, 6.031, 13.788], [3.265, 4.152, 5.454], [8.193, 6.123, 5.944], [9.105, 8.671, 5.418], [2.384, 2.369, 11.166], [7.512, 7.28, 13.168], [9.135, 0.681, 9.692], [5.767, 0.49, 12.686], [9.963, 10.041, 5.73], [0.976, 9.902, 5.211], [5.645, 8.907, 6.502], [2.952, 1.328, 8.403], [5.624, 0.338, 11.056], [2.14, 1.355, 12.41], [10.128, 3.241, 11.537], [3.574, 7.953, 10.961], [9.694, 0.34, 11.141], [9.222, 1.148, 16.227], [9.252, 5.746, 9.284], [2.338, 2.895, 5.981], [6.607, 9.84, 13.422], [3.556, 6.708, 9.939], [6.878, 4.522, 10.39], [3.351, 7.867, 7.577], [0.69, 3.065, 5.849], [9.98, 10.101, 7.352], [4.397, 5.188, 6.092], [4.917, 10.176, 9.78], [5.923, 9.122, 9.097], [5.375, 5.037, 12.942], [5.934, 4.643, 5.889], [2.359, 10.478, 5.826], [3.961, 5.355, 7.66], [3.424, 9.337, 5.404], [2.252, 0.192, 7.458], [2.692, 1.472, 5.231], [4.458, 0.77, 8.666], [8.807, 7.499, 6.551], [10.143, 7.243, 7.414], [4.354, 6.725, 5.477], [0.152, 7.625, 10.191], [9.169, 3.485, 10.255], [2.117, 10.043, 14.52], [9.003, 0.622, 8.134], [7.481, 0.161, 7.704], [2.175, 8.002, 11.874], [4.316, 5.542, 23.22], [5.466, 3.791, 23.644], [9.313, 9.386, 19.729], [4.968, 1.016, 17.442], [5.706, 3.992, 18.358], [1.612, 9.958, 16.595], [10.716, 3.801, 23.648], [2.053, 10.854, 20.062], [1.638, 5.492, 17.957], [1.67, 3.897, 20.064], [3.024, 3.799, 23.595], [9.009, 5.405, 14.934], [5.786, 5.543, 21.831], [9.815, 0.762, 19.771], [4.076, 3.49, 19.488], [5.785, 9.044, 21.828], [10.712, 10.8, 23.643], [6.091, 8.702, 19.256], [8.271, 10.798, 23.594], [8.313, 9.048, 21.637], [5.787, 2.046, 21.826], [8.057, 8.81, 18.28], [3.021, 10.796, 23.591], [0.881, 8.053, 15.928], [2.914, 8.289, 17.474], [3.065, 2.051, 21.636], [0.29, 0.814, 16.302], [3.063, 9.05, 21.631], [9.566, 5.904, 17.438], [5.463, 10.795, 23.641], [5.461, 7.293, 23.643], [1.62, 2.948, 17.63], [2.773, 3.566, 15.995], [1.651, 10.801, 22.118], [2.491, 2.217, 19.402], [8.314, 5.547, 21.639], [10.712, 7.297, 23.644], [4.425, 7.723, 19.733], [8.269, 7.301, 23.594], [7.19, 5.347, 17.717], [6.905, 3.795, 22.119], [8.216, 1.891, 19.455], [1.655, 3.801, 22.12], [5.878, 8.272, 17.302], [7.071, 7.096, 20.042], [8.316, 2.05, 21.638], [7.279, 10.533, 20.017], [8.273, 3.798, 23.596], [2.98, 5.497, 19.511], [4.314, 9.044, 23.217], [9.564, 9.048, 23.222], [8.397, 5.647, 19.421], [6.901, 7.295, 22.119], [9.567, 5.547, 23.223], [3.02, 7.3, 23.587], [4.319, 2.045, 23.219], [1.883, 7.279, 19.886], [10.375, 3.965, 17.293], [6.902, 10.796, 22.118], [0.536, 9.05, 21.832], [2.928, 0.656, 17.549], [7.016, 3.96, 19.982], [8.215, 8.044, 15.697], [6.424, 2.068, 18.355], [9.568, 2.05, 23.223], [2.993, 9.105, 19.418], [0.537, 2.054, 21.832], [3.065, 5.545, 21.634], [1.65, 7.299, 22.116], [9.753, 7.243, 19.599], [6.031, 10.554, 16.195], [0.535, 5.549, 21.83], [1.195, 3.481, 11.173], [7.498, 9.542, 16.643], [8.602, 10.533, 15.179], [1.781, 7.77, 14.154], [8.648, 9.877, 11.831], [5.618, 6.894, 13.474], [4.533, 2.965, 16.904], [0.621, 7.22, 18.014], [6.127, 6.314, 15.484], [5.673, 3.601, 11.711], [2.969, 2.07, 14.756], [9.352, 3.66, 19.0], [8.41, 0.625, 17.544], [4.306, 0.285, 13.339], [4.349, 6.975, 16.53], [0.62, 9.26, 18.38], [4.733, 10.267, 19.079], [3.424, 5.344, 15.695], [4.459, 5.638, 18.146], [9.893, 1.701, 11.975], [9.094, 2.754, 16.296], [3.81, 7.657, 14.606], [8.398, 8.978, 13.564], [7.884, 6.252, 16.082]]}, "run_times": ["melt and quench of 2 cells with the learned potential PET-MAD, 64 runs (168 atoms): 2,771 to 4,837 s each on 4 vCPUs (AMD EPYC, Intel Xeon).", "r²SCAN relaxation, 128 runs (168 atoms): 106 to 725 s each on 16 vCPUs (AMD EPYC, Intel Xeon).", "HSE06 single point, 4 runs (168 atoms): 511 to 561 s each on 16 vCPUs (AMD EPYC)."]}